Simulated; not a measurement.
{"material": "amorphous Hf₀.₇Ta₀.₃O₂.₁₅ on monolayer MoS₂", "family": "amorphous insulators on monolayer channels", "design": {"channel": "MoS2", "host": "Hf", "guest": "Ta", "share": 0.3, "nitrogen": 0}, "what": "one cell of amorphous Hf₀.₇Ta₀.₃O₂.₁₅", "formula": "Hf23Ta10O71", "method": "Quenched from the melt with the learned potential PET-MAD, which also gave the vibrations, and relaxed with its cell in r²SCAN (our DFT code). The gap with vibrations is from one snapshot, so its difference from the gap at rest is noisy. A gap is at Γ. It passes over one filled level for every 20 anions, and up to as many empty ones that are spread over fewer than ten atoms. The optical permittivity is from r²SCAN in VASP.", "check_against_measurements": {"summary": "This method failed its check, against 20 barriers for holes by photoemission on MoS₂ and WS₂ of one or more layers. A change of insulator was 1.31 eV off (root mean square), where 0.5 was allowed and predicting no change gives 1.28. The values were 1.0 eV off, and the worst, one each of TiO₂ and ZnO, 2.5 eV. Three changes of channel on silica were 0.95 eV off, against 0.57. Six conduction edges by internal photoemission were from 0.4 eV too low to 1.4 eV too high. These figures are from before hydrogen was tethered to the anions in the melt. The channel's gap, which the barrier for electrons subtracts, is unchecked, as are the density, the permittivity and the bonds.", "properties": {}}, "caveats": ["By our own rule, a cell is partly crystallised if its cations' strongest Bragg peak is over half a perfect crystal's. Glassy ones have 0.15 to 0.4 of it, and some lie between.", "The hybrid's gaps of these glasses can miss those of real films by about 2 eV either way. Silica's is 9.9 eV against a measured 8.9 (Afanas'ev and Stesmans, 2000)."], "quench_ps": 13.8, "partly_crystallised": false, "density_g_cm3": 7.931, "optical_permittivity_zz": 3.985, "gap_ev": {"r2scan": 4.508, "hse06": 5.483, "dielectric_dependent_pbe0": 6.261, "dielectric_dependent_pbe0_with_vibrations": 6.119}, "cations": {"Hf": {"anions_around": 6.217, "median_bond_angstrom": 2.104}, "Ta": {"anions_around": 5.3, "median_bond_angstrom": 1.938}}, "largest_force_left_ev_angstrom": 0.052, "structure_from_learned_potential": {"lattice_angstrom": [[11.416, 0.0, 0.0], [0.0, 11.416, 0.0], [0.0, 0.0, 11.416]], "sites_fractional": [["Hf", 0.1757, 0.9081, 0.2965], ["O", 0.8128, 0.3201, 0.8515], ["O", 0.976, 0.5755, 0.4059], ["Hf", 0.7634, 0.1479, 0.912], ["O", 0.6764, 0.297, 0.0533], ["O", 0.9201, 0.4042, 0.0894], ["O", 0.4467, 0.1241, 0.5224], ["O", 0.9337, 0.1667, 0.9947], ["O", 0.2301, 0.2194, 0.6063], ["O", 0.8067, 0.1016, 0.239], ["O", 0.2069, 0.939, 0.1068], ["O", 0.3129, 0.3276, 0.8031], ["O", 0.4834, 0.4135, 0.976], ["O", 0.5992, 0.2028, 0.8551], ["Ta", 0.9124, 0.3502, 0.6862], ["Hf", 0.0526, 0.033, 0.0414], ["O", 0.2227, 0.5288, 0.9128], ["O", 0.3442, 0.0836, 0.8061], ["Hf", 0.3408, 0.9807, 0.536], ["Hf", 0.2751, 0.4623, 0.2832], ["O", 0.8062, 0.4717, 0.6385], ["Hf", 0.087, 0.8308, 0.5903], ["Hf", 0.9898, 0.4508, 0.2633], ["O", 0.8138, 0.8609, 0.2968], ["O", 0.62, 0.9463, 0.2793], ["O", 0.1289, 0.4161, 0.3699], ["O", 0.5877, 0.4091, 0.2279], ["Ta", 0.5804, 0.5587, 0.3066], ["O", 0.451, 0.9729, 0.1042], ["O", 0.792, 0.7032, 0.4474], ["O", 0.2877, 0.032, 0.3625], ["O", 0.4834, 0.7209, 0.0675], ["Hf", 0.3825, 0.7238, 0.407], ["Hf", 0.9312, 0.7394, 0.3225], ["O", 0.0754, 0.78, 0.2079], ["Ta", 0.6339, 0.6813, 0.0128], ["O", 0.422, 0.6766, 0.7681], ["O", 0.1376, 0.5064, 0.1599], ["Ta", 0.3628, 0.2639, 0.5231], ["Hf", 0.3048, 0.3856, 0.9642], ["O", 0.2474, 0.8307, 0.4714], ["Hf", 0.4994, 0.2852, 0.1291], ["Hf", 0.2491, 0.9243, 0.7981], ["Ta", 0.351, 0.8333, 0.0768], ["O", 0.6651, 0.0474, 0.0198], ["O", 0.3424, 0.3323, 0.3779], ["Hf", 0.7484, 0.4368, 0.132], ["O", 0.0193, 0.3961, 0.5725], ["O", 0.7023, 0.5222, 0.9777], ["Ta", 0.5354, 0.8105, 0.7385], ["Hf", 0.9888, 0.3294, 0.9401], ["Hf", 0.457, 0.0071, 0.2793], ["Hf", 0.8059, 0.5315, 0.4773], ["O", 0.238, 0.6074, 0.4024], ["O", 0.0273, 0.2447, 0.7729], ["O", 0.7251, 0.7998, 0.0631], ["O", 0.5521, 0.4806, 0.7538], ["O", 0.9976, 0.4647, 0.8126], ["O", 0.2425, 0.7062, 0.0682], ["O", 0.4093, 0.1955, 0.0089], ["O", 0.946, 0.9161, 0.636], ["O", 0.3397, 0.828, 0.2555], ["O", 0.4345, 0.3837, 0.5971], ["O", 0.9504, 0.0915, 0.4759], ["O", 0.6263, 0.7223, 0.8563], ["O", 0.1863, 0.979, 0.6361], ["O", 0.2364, 0.5294, 0.664], ["Ta", 0.0861, 0.6545, 0.0935], ["O", 0.4962, 0.1685, 0.2538], ["O", 0.6366, 0.5078, 0.4495], ["O", 0.3405, 0.3747, 0.1456], ["O", 0.437, 0.6231, 0.5421], ["O", 0.6809, 0.6051, 0.1807], ["O", 0.8084, 0.0564, 0.7757], ["O", 0.1568, 0.7786, 0.761], ["O", 0.3706, 0.8821, 0.9191], ["O", 0.9384, 0.6179, 0.1837], ["O", 0.0389, 0.8471, 0.4138], ["O", 0.4692, 0.897, 0.4415], ["O", 0.8149, 0.4479, 0.3093], ["O", 0.1301, 0.03, 0.8815], ["O", 0.5699, 0.953, 0.8085], ["Hf", 0.7529, 0.9534, 0.1481], ["Hf", 0.1145, 0.601, 0.798], ["O", 0.1555, 0.2757, 0.9654], ["O", 0.3893, 0.8828, 0.676], ["O", 0.0479, 0.655, 0.6155], ["O", 0.4162, 0.575, 0.2877], ["Hf", 0.6682, 0.8484, 0.4293], ["O", 0.0285, 0.6698, 0.9447], ["Hf", 0.622, 0.3848, 0.8755], ["Hf", 0.2036, 0.1981, 0.7856], ["Ta", 0.8483, 0.0485, 0.6133], ["Hf", 0.4869, 0.0633, 0.9246], ["O", 0.5625, 0.7208, 0.3558], ["O", 0.979, 0.2751, 0.2837], ["O", 0.062, 0.0434, 0.2356], ["O", 0.7285, 0.9902, 0.5246], ["Hf", 0.123, 0.5285, 0.5159], ["O", 0.8366, 0.2229, 0.6164], ["O", 0.6191, 0.7968, 0.6031], ["Ta", 0.4122, 0.5399, 0.6776], ["Ta", 0.9434, 0.1255, 0.3179], ["O", 0.9147, 0.9432, 0.0645]]}, "structure_after_r2scan": {"lattice_angstrom": [[11.426, 0.183, 0.106], [0.183, 11.445, 0.291], [0.106, 0.291, 11.299]], "sites_fractional": [["Hf", 0.1732, 0.9005, 0.2887], ["O", 0.8303, 0.315, 0.862], ["O", 0.9776, 0.5804, 0.4065], ["Hf", 0.7873, 0.1388, 0.9322], ["O", 0.6877, 0.2948, 0.0588], ["O", 0.926, 0.4076, 0.0966], ["O", 0.434, 0.1185, 0.5237], ["O", 0.9594, 0.1794, 0.0039], ["O", 0.2298, 0.2519, 0.6104], ["O", 0.8, 0.1008, 0.2273], ["O", 0.2045, 0.931, 0.0988], ["O", 0.3384, 0.3559, 0.7931], ["O", 0.5029, 0.4206, 0.9738], ["O", 0.6211, 0.2099, 0.8554], ["Ta", 0.9087, 0.3417, 0.6936], ["Hf", 0.0478, 0.0253, 0.0345], ["O", 0.2349, 0.5438, 0.9081], ["O", 0.3431, 0.0913, 0.8104], ["Hf", 0.3363, 0.9756, 0.5215], ["Hf", 0.2749, 0.4687, 0.2797], ["O", 0.7895, 0.4622, 0.6685], ["Hf", 0.0872, 0.8353, 0.5863], ["Hf", 0.9907, 0.4485, 0.2731], ["O", 0.8078, 0.8631, 0.3006], ["O", 0.6091, 0.9362, 0.2716], ["O", 0.1327, 0.4149, 0.3785], ["O", 0.5962, 0.3973, 0.2419], ["Ta", 0.5898, 0.545, 0.3236], ["O", 0.44, 0.9666, 0.0796], ["O", 0.7904, 0.6994, 0.4575], ["O", 0.28, 0.0262, 0.346], ["O", 0.4889, 0.7174, 0.0696], ["Hf", 0.3834, 0.7149, 0.4069], ["Hf", 0.9283, 0.7392, 0.3247], ["O", 0.056, 0.7937, 0.1937], ["Ta", 0.6421, 0.6783, 0.0186], ["O", 0.4204, 0.6601, 0.7654], ["O", 0.1335, 0.5007, 0.1605], ["Ta", 0.3645, 0.2677, 0.5168], ["Hf", 0.3236, 0.4022, 0.9638], ["O", 0.2449, 0.8253, 0.4697], ["Hf", 0.5096, 0.2893, 0.1308], ["Hf", 0.2428, 0.9363, 0.7887], ["Ta", 0.3482, 0.8213, 0.0675], ["O", 0.6558, 0.0533, 0.0236], ["O", 0.3392, 0.3238, 0.3646], ["Hf", 0.7534, 0.4311, 0.1395], ["O", 0.9823, 0.4196, 0.561], ["O", 0.7164, 0.521, 0.9812], ["Ta", 0.5198, 0.8001, 0.7465], ["Hf", 0.0024, 0.3458, 0.9461], ["Hf", 0.4459, 0.9964, 0.2573], ["Hf", 0.8158, 0.5267, 0.4989], ["O", 0.2303, 0.6109, 0.3925], ["O", 0.0426, 0.262, 0.7749], ["O", 0.729, 0.7986, 0.0626], ["O", 0.5554, 0.4683, 0.746], ["O", 0.0024, 0.4787, 0.818], ["O", 0.2468, 0.6906, 0.1013], ["O", 0.4191, 0.2119, 0.0043], ["O", 0.9408, 0.9151, 0.6399], ["O", 0.3414, 0.8251, 0.2516], ["O", 0.4435, 0.3851, 0.5759], ["O", 0.9296, 0.0812, 0.468], ["O", 0.6252, 0.713, 0.8579], ["O", 0.1819, 0.9866, 0.6207], ["O", 0.2273, 0.5246, 0.6624], ["Ta", 0.0841, 0.6587, 0.0976], ["O", 0.491, 0.1564, 0.243], ["O", 0.6476, 0.499, 0.4701], ["O", 0.3544, 0.3915, 0.1423], ["O", 0.4239, 0.6147, 0.5464], ["O", 0.6801, 0.596, 0.1846], ["O", 0.8076, 0.0577, 0.7852], ["O", 0.153, 0.7897, 0.7542], ["O", 0.3383, 0.8373, 0.905], ["O", 0.9386, 0.6194, 0.1876], ["O", 0.036, 0.8443, 0.4076], ["O", 0.4662, 0.889, 0.4338], ["O", 0.8166, 0.4524, 0.3217], ["O", 0.1277, 0.0405, 0.8776], ["O", 0.5471, 0.9403, 0.8231], ["Hf", 0.7428, 0.9489, 0.1487], ["Hf", 0.1169, 0.6114, 0.7946], ["O", 0.1754, 0.2986, 0.9569], ["O", 0.3833, 0.8871, 0.6733], ["O", 0.0487, 0.6621, 0.613], ["O", 0.4251, 0.5602, 0.3054], ["Hf", 0.6593, 0.842, 0.4348], ["O", 0.0371, 0.6834, 0.9454], ["Hf", 0.6445, 0.3888, 0.8719], ["Hf", 0.222, 0.2252, 0.791], ["Ta", 0.8367, 0.0418, 0.6172], ["Hf", 0.5031, 0.0833, 0.917], ["O", 0.567, 0.7087, 0.3621], ["O", 0.9752, 0.2721, 0.2899], ["O", 0.0534, 0.037, 0.2266], ["O", 0.7183, 0.9814, 0.5335], ["Hf", 0.1216, 0.5301, 0.5165], ["O", 0.8444, 0.2188, 0.6211], ["O", 0.6043, 0.7909, 0.6088], ["Ta", 0.4079, 0.5191, 0.6856], ["Ta", 0.9339, 0.1215, 0.3089], ["O", 0.8852, 0.9765, 0.0293]]}, "run_times": ["r²SCAN and HSE06 on the channel in our DFT code, 2 runs (3 to 12 atoms): 8 to 30 s each on 16 vCPUs (AMD EPYC, Intel Xeon).", "melt, quench and vibrations of the glass with PET-MAD, 6 runs (104 atoms): 1,465 to 3,469 s each on 4 vCPUs (AMD EPYC, Intel Xeon).", "r²SCAN relaxation of the glass in our DFT code, 6 runs (104 atoms): 164 to 480 s each on 16 vCPUs (AMD EPYC).", "levels of the glass in our DFT code, once with HSE06 and twice with dielectric-dependent PBE0, 6 runs (104 atoms): 425 to 805 s each on 16 vCPUs (AMD EPYC, Intel Xeon).", "melt and quench of the film with PET-MAD, 16 runs (119 atoms): 692 to 2,290 s each on 4 vCPUs (AMD EPYC, Intel Xeon).", "relaxation of the sheet on the film with PET-MAD and D3, 16 runs (155 atoms): 461 to 688 s each on 4 vCPUs (AMD EPYC).", "r²SCAN+rVV10 relaxation of the stack in our DFT code, 16 runs (155 atoms): 71 to 231 s each on 16 vCPUs (AMD EPYC, Intel Xeon)."]}